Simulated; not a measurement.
{"formula": "CrPSeS3", "space_group": "C2/m", "property": "electronic permittivity and Born charges", "method": {"name": "HSE06 perturbation theory, with the ions held, on the structure from r²SCAN+rVV10, in its magnetic order", "program": "dft", "known_error": "In our tests of HSE06 on 15 magnetic insulators, beside four in which it gave no value or didn't finish, the electronic permittivity was typically 6% from the measured one, and no crystal's mean error was much over 10%, except in two compounds of Eu, whose values were 20 and 51% too high, but no tested crystal was made of layers or chains."}, "notes": ["The indices and the reflectance, at normal incidence, hold well below the gap and above the vibrations, and the polarisability is by Clausius and Mossotti's relation. A single permittivity is a mean over directions, and the single index and the reflectance follow from the mean electronic permittivity. The principal indices are listed lowest first, and the birefringence is their spread.", "Tensors have x along a and y in the plane of a and b, and a Born tensor is that of the atom at its site's listed position, with a row for each direction of the field. An element's sites are numbered in the structure's order.", "The structure's stability wasn't tested in HSE06.", "The remaining notes are on the crystal's structure and ground state.", "Without a U, the gap in r²SCAN+rVV10 of a compound with moments on an open d shell can be several times too narrow.", "r²SCAN+rVV10 can choose the wrong magnetic order, or give one to a crystal that really has none."], "caution": "Some of these results are doubtful; see the notes after them.", "structure": {"cell": {"a": 11.005, "b": 7.405, "c": 6.162, "beta": 92.78}, "sites": [["Cr", "4g", 0, 0.2493, 0], ["P", "4i", 0.2059, 0, 0.8392], ["Se", "4i", 0.1304, 0, 0.1711], ["S", "4i", 0.394, 0, 0.8056], ["S", "8j", 0.135, 0.2298, 0.7072]], "relaxed_in": "r²SCAN+rVV10", "starting_structure": "a calculated one from the Open Quantum Materials Database"}, "values": {"electronic_permittivity": 6.52, "refractive_index": 2.55, "principal_refractive_indices": [2.14, 2.675, 2.799], "birefringence": 0.659, "reflectance_below_the_gap": 0.191, "electronic_polarisability_Å3_per_formula_unit": 19.4, "electronic_permittivity_tensor": [[7.82, 0, -0.23], [0, 7.15, 0], [-0.23, 0, 4.6]], "born_charges_e": [{"site": "Cr", "mean": 1.89, "tensor": [[2.1, 0, -0.04], [0, 2.71, 0], [-0.37, 0, 0.85]]}, {"site": "P", "mean": 2.53, "tensor": [[4.2, 0, -0.76], [0, 2.53, 0], [-0.06, 0, 0.87]]}, {"site": "Se", "mean": -0.31, "tensor": [[-0.31, 0, 0.11], [0, -0.71, 0], [0.23, 0, 0.09]]}, {"site": "S1", "mean": -1.67, "tensor": [[-2.99, 0, -0.42], [0, -1.66, 0], [-0.15, 0, -0.36]]}, {"site": "S2", "mean": -1.22, "tensor": [[-1.5, 0.29, 0.55], [0.38, -1.43, 0.14], [0.18, 0.14, -0.72]]}]}, "ground_state": {"method": "r²SCAN+rVV10", "program": "dft", "energy_above_hull_meV_per_atom": 3, "magnetic_order": "antiferromagnetic", "kind_of_order_is_decided_in_this_method": false}, "notes_on_the_results": {"notes": ["Light that passes straight through the layers has indices of 2.675 and 2.794, which differ by 0.119.", "Where the gap without exact exchange is narrow or closed, as it is here, HSE06's electronic permittivity can be far off.", "The remaining notes are on the crystal's structure and ground state.", "The magnetic order is undecided, since the lowest states are too close to rank with confidence."]}, "run_times": {"this_property": ["HSE06 single point (24 atoms, 18 k-points, spin-polarised): 63 s on 16 vCPUs (Intel Xeon).", "HSE06 DFPT permittivity and Born charges with their ground state (24 atoms, 18 k-points, further k-points of its own for the field's response, spin-polarised): 13 min on 32 vCPUs (Intel Xeon).", "Together these used 7.4 vCPU-hours."]}}